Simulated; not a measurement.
{"title": "A matched pair for the selective deposition of Ru: Ru(tmm)(CO)₃, with Et₂S as the inhibitor, on Cu(111) and on SiOCH", "precursor": "Ru(tmm)(CO)₃ [tricarbonyl(trimethylenemethane)ruthenium]", "inhibitor": "Et₂S [diethyl sulfide]", "co-reactant": "H₂ [hydrogen]", "series": ["Selective deposition: Ru(tmm)(CO)₃ [tricarbonyl(trimethylenemethane)ruthenium], after each inhibitor, on two surfaces. The first is bare Cu(111), and the second is methylated amorphous SiO₂ (a model of SiOCH), with 2.8 Si–CH₃ and 1.4 OH per nm²"], "method": "Plane-wave PAW DFT, on periodic slabs. Learned potentials quenched any glass and proposed the poses and paths, and r²SCAN+rVV10 refined the lowest, so it gives the structures, bond lengths and charges. The other functionals' energies are single points on those structures, with hybrids only where the slab has a gap. A lower pose or path may exist, and only a few sorts of first reaction were searched. On a layer those were up to three sorts at what is left of the surface, and one attack on the inhibitor.", "known_errors": "Such calculations failed our test of whether they predict a measured selectivity. A kinetic rule, which we fixed beforehand, turned their energies into a call of growth on one surface, on the other, or with no selectivity. It was right for 22 of 50 published cases (44%), where always saying “no selectivity” is right for 25. Of the 25 selective cases it got 6 and had 3 backwards, and it called 9 of the other 25 selective. Where all the functionals agreed it was right for 19 of 38. On 24 further cases it got 11, as does that same guess. This tests the slabs, the energies and that rule together, and says nothing of any one energy's accuracy. The simpler comparisons of rates that are given here weren't tested themselves, and neither they nor the methods' agreement should be read as a forecast of whether or where a film grows. Each surface is one small, ideal patch, which is taken to stay as it is. A rate is that of the most reactive site that was found, however scarce, so a face with few such sites can seem as reactive as one with many. Steps, grain boundaries, dirt, later reactions, the precursor's decomposition in the gas and the growth of nuclei are left out, so a ratio of first steps' rates isn't a film's selectivity. This method's transition states missed our check against measurements: r²SCAN+rVV10 put 18 of 19, mostly of small molecules on silicon and metals, lower against the gas than experiments do, and was off by 0.38 eV on average (76% of their mean size, or 3.7 decades in a rate at 250 °C), and rev-vdW-DF2 by 0.30 eV (59%). A second check judged r²SCAN+rVV10's mean errors by pass marks that we fixed beforehand. Its measurements are mostly of small molecules, and its desorptions mostly of weakly bound ones, near 200 K. The 55 free-energy barriers to desorption from metals were 22% off, mostly too high, which passes, but is no better than guessing one value for all (rev-vdW-DF2 was 30% off, mostly too low, and misses). Without Au and Ag r²SCAN+rVV10's error is 32%, which would miss. The 31 on bare oxides and graphite were 18% off, which passes (rev-vdW-DF2 was 29% off, and misses). The 20 prefactors of desorption were 1.5 decades off, mostly too high, which only just passes, but is no better than guessing one value for all. The 16 free-energy barriers to a first reaction on metals were 26% off, mostly too low, which misses (rev-vdW-DF2 was 26% off, mostly too low, and misses). The 14 free-energy barriers to a layer's decomposition on metals were 51% off, mostly too high, which misses, and is no better than guessing one value for all (rev-vdW-DF2 was 50% off, and misses). The worst was four times too high, in a perfect layer that left its fragments no free site, and 3 more layers gave no value. The 10 chances that a precursor reacts at a collision were 4.2 decades off, too high in 8, which misses, and is no better than guessing one value for all (rev-vdW-DF2 was 4.0 decades off, too high in 8, and misses). About half of those references are our estimates from the dose that saturates a face, whereas the calculation is for its best site. The 12 chances that H₂ or CH₄ reacts at a collision with a metal were 1.6 decades off, too high in 12, which passes (rev-vdW-DF2 was 1.0 decades off, too high in 10, and passes). The 43 full layers' densities were 27% off, which misses. On metals the outcome was right for 42 of 43 molecules that react on heating, and 18 of 27 that leave whole, which misses. Another 5 of its slowest cases hadn't ended. No rate was checked for a precursor of Mo, Ru or Hf, on a native oxide, or for any precursor on a layer. The SiOCH slab may not be in its lowest form. ", "definitions": "Energies are electronic ones, in eV, with no zero-point term. A binding energy, a top and a reaction energy count from the surface and the molecule apart, and are negative where they lie lower. A reaction's top is its highest saddle, or what stands in for one, and its products may lie higher still. Its barrier is that top above the whole molecule's bound state, as it's given. No barrier was searched between that state and the gas or a path's start, so the desorption barrier is taken as the binding's size. A reaction's values are those of the site where its path was followed, and its product may lie lower at another. A table of the fastest reaction's rates takes each method's own fastest at each temperature. But on a layer each reaction's way in from the gas was followed too, and gives the top where it's the harder step. A layer's loss counts from the intact layer, with any co-reactant apart. It's that of one of the better-held molecules, so a weaker one may go sooner, and the last ones later. A method that has no value for it is given r²SCAN+rVV10's in the fates. Those and the uptakes are a freshly dosed layer's, before any co-reactant. A star marks what is bound to the surface, and ·H a molecule or ligand that has taken up a hydrogen.", "rates": {"about": "Rates are by transition-state theory, from each named method's energies on r²SCAN+rVV10's structures, with a value for each temperature. The spread is the range of the methods' logarithms. rev-vdW-DF2 and optB88-vdW are close kin, so their agreement shows little. Gases are ideal, with their translation, rigid rotation, symmetry number and spin. Calculated vibrations are r²SCAN+rVV10's harmonic ones, of the whole molecule and of the surface's light atoms that it engages. A small imaginary one counts as real, and any under 50 cm⁻¹ is raised to that. Estimated vibrations come from a rule of ours, which turns a gas's rigid motions into soft vibrations and is fitted to calculated ones, so their prefactors are only typical ones. On 919 calculated states, most of them outside that fit, it misses the free energy's thermal part by 12% on average (about 13-fold in a rate at 280 °C), and by far more with bulky ligands, so it's shifted to match a like calculated state where there is one. For a bulky precursor that is bonded or reacting on an insulator's layer, that shift instead comes from fits of ours to how tightly its structure is held, made on about 4,000 calculated states. With each face left out in turn, they miss those states' thermal part by 5% on average (about threefold in a rate at 250 °C). They're less sure in the most crowded states, and at a top that is no saddle. On a conductor's layer the same fits are used, and are less sure, since they were made on insulators. They're corrected there by half of their mean miss on the clean face, for that precursor or else for others. Every site is taken to cover 0.2 nm², to match the calculated one, to ignore its neighbours and to trap each molecule that strikes it while it's empty. Desorption follows from that by detailed balance. “At once” marks a constant over kT/h, about 10¹³ s⁻¹, where this theory fails and no spread is given. A reaction's rate is how fast an unreacted site is converted for good, if that were its only reaction. A product can fall back until its by-product leaves, or until a further step uses it up, which is assumed to take a second. Only the time that a site spends unreacted is counted, unless a reaction's note says otherwise, so a rate can exceed that step's. A layer's group that leaves as a molecule counts as lost only once it's in the gas. An H atom that splits off an arriving molecule on a metal is assumed not to return. The rate includes the wait for a molecule, so it can't exceed the collisions, and methods that all reach that limit may still differ on the barrier. Tunnelling, other conformers and a weakly bound molecule's free gliding are left out, so the spread isn't the whole error. These are single steps on an ideal face, and not rates of growth.", "celsius": [150, 250, 350], "pressures_Pa": {"precursor": 10, "inhibitor": 100, "co-reactant": 100}}, "surfaces": {"Cu(111)": {"is": "bare Cu(111)", "work_function_eV": {"r²SCAN+rVV10": 4.93}}, "SiOCH": {"is": "methylated amorphous SiO₂ (a model of SiOCH), with 2.8 Si–CH₃ and 1.4 OH per nm²", "note": "This is one patch of 1.5 nm² of one glass, whose sites differ from each other and from other patches'. It has strained small rings, and hollows about 5 Å deep. Its methyls are all on top, where a real low-k film also has them inside, and often pores.", "slab's_band_edges_from_the_vacuum_eV": {"r²SCAN+rVV10": {"highest_filled": -7.73, "lowest_empty": -1.43}, "HSE06-D3(BJ)": {"highest_filled": -8.57, "lowest_empty": -1.24}}}}, "precursor_on_the_clean_surfaces": {"Cu(111)": {"cell": "0.88 nm², 64 atoms before the gas, 4×4 k-points and 540 eV", "doubts": ["Some of these results are doubtful; see the notes after them."], "whole_molecule": {"held_by": "3 bonds between its C and the face's Cu and 3 bonds between its Ru and the face's Cu", "shortest_distances_Å": {"its C to the face's Cu": 1.97, "its Ru to the face's Cu": 2.8}, "its_most_stretched_bond": "Ru–C, by 7%", "bader_charge_of_the_bound_molecule_e": -0.49, "binding_energy_eV": {"r²SCAN+rVV10": -0.74, "rev-vdW-DF2": -0.19, "optB88-vdW": -0.2, "spread": "0.55 eV (74%)"}, "vibrations": "calculated", "desorption": {"log10_prefactor_per_second_at_250_C": 18.4, "log10_rate_constant_per_second": {"r²SCAN+rVV10": [10.4, 11.9, 12.9], "rev-vdW-DF2": ["at once", "at once", "at once"], "optB88-vdW": ["at once", "at once", "at once"]}}}, "fastest_reaction_by_r²SCAN+rVV10_at_250_C": {"equation": "Ru(tmm)(CO)₃ → Ru(tmm)(CO)₂* + CO*", "doubts": ["Its top is the highest structure on the lowest way through all that DFT's search calculated, and may be no true saddle.", "Some of these results are doubtful; see the notes after them."], "sort": "scission of its Ru–CO bond", "lengths_at_its_top_Å": {"Ru–C, parting": 2.1}, "bader_charge_of_the_gas's_atoms_at_its_end_e": -0.65, "barrier_eV": {"r²SCAN+rVV10": 0.12, "rev-vdW-DF2": 0.14, "optB88-vdW": 0.16, "spread": "0.04 eV (33%)"}, "top_eV": {"r²SCAN+rVV10": -0.62, "rev-vdW-DF2": -0.05, "optB88-vdW": -0.04, "spread": "0.58 eV (94%)"}, "reaction_energy_eV": {"r²SCAN+rVV10": -1.67, "rev-vdW-DF2": -1.08, "optB88-vdW": -1.12, "spread": "0.59 eV (35%)"}, "vibrations": "calculated", "log10_prefactor_per_second_at_250_C": 13.4, "notes_on_the_results": {"doubts": ["An approximate top stands in for its transition state, so its rate is rough. By r²SCAN+rVV10 at 250 °C its product mostly falls back, so its rate rests on the assumed further step, and would be higher if that is quicker, as when its parts move apart on the metal or one of them desorbs."]}}, "other_reactions": [{"equation": "Ru(tmm)(CO)₃ → Ru(CO)₃* + tmm*", "doubts": ["Some of these results are doubtful; see the notes after them."], "r²SCAN+rVV10": {"top_eV": -0.54, "reaction_energy_eV": -1.66}, "notes_on_the_results": {"doubts": ["At 250 °C its product mostly falls back.", "One of its bonds parts where no saddle was located, so its saddle is that of another stage.", "Its saddle is very loose, or another motion's.", "On its path the molecule comes near its periodic image, so the values include that contact."]}}, {"equation": "Ru(tmm)(CO)₃ → C₇H₅O₃Ru* + H*, by C–H scission", "r²SCAN+rVV10": {"top_eV": -0.05, "reaction_energy_eV": -0.54}}], "notes_on_the_results": {"doubts": ["The lowest pose, at -1.38 eV in r²SCAN+rVV10, has one of the molecule's own bonds open. It isn't taken as the bound molecule, as a reaction's path opens such a bond on its way. That can be easy, and a molecule that settles in that pose is held more firmly, and may face higher barriers, than is given."]}}, "SiOCH": {"cell": "1.45 nm², 109 atoms before the gas, 1×1 k-points and 540 eV", "whole_molecule": {"held_by": "1 hydrogen bond between its O and the face's H", "shortest_distances_Å": {"its O to the face's H": 2.1}, "bader_charge_of_the_bound_molecule_e": 0.0, "binding_energy_eV": {"r²SCAN+rVV10": -0.62, "rev-vdW-DF2": -0.55, "optB88-vdW": -0.78, "HSE06-D3(BJ)": -0.7, "ωB97M-V": -0.64, "spread": "0.23 eV (37%)"}, "vibrations": "calculated", "desorption": {"log10_prefactor_per_second_at_250_C": 17.4, "log10_rate_constant_per_second": {"r²SCAN+rVV10": [11.4, 12.6, "at once"], "rev-vdW-DF2": [12.3, "at once", "at once"], "optB88-vdW": [9.5, 11.0, 12.0], "HSE06-D3(BJ)": [10.5, 11.8, 12.7], "ωB97M-V": [11.2, 12.4, "at once"], "spread": [2.8, null, null]}}}, "fastest_reaction_by_r²SCAN+rVV10_at_250_C": {"equation": "O–H* + Ru(tmm)(CO)₃ → O–Ru(CO)₃(tmm·H)*", "doubts": ["Some of these results are doubtful; see the notes after them."], "sort": "addition of the face's O–H to its tmm ligand and its Ru", "lengths_at_its_top_Å": {"O–H, parting": 0.99, "H–C, forming": 1.87, "Ru–O, forming": 2.7}, "bader_charge_of_the_gas's_atoms_at_its_end_e": 0.73, "barrier_eV": {"r²SCAN+rVV10": 1.07, "rev-vdW-DF2": 1.01, "optB88-vdW": 1.0, "HSE06-D3(BJ)": 1.14, "ωB97M-V": 1.27, "spread": "0.27 eV (25%)"}, "top_eV": {"r²SCAN+rVV10": 0.46, "rev-vdW-DF2": 0.47, "optB88-vdW": 0.22, "HSE06-D3(BJ)": 0.44, "ωB97M-V": 0.63, "spread": "0.41 eV (89%)"}, "reaction_energy_eV": {"r²SCAN+rVV10": -0.94, "rev-vdW-DF2": -0.77, "optB88-vdW": -1.09, "HSE06-D3(BJ)": -0.95, "ωB97M-V": -1.05, "spread": "0.32 eV (34%)"}, "vibrations": "calculated", "log10_prefactor_per_second_at_250_C": 13.0, "notes_on_the_results": {"doubts": ["By r²SCAN+rVV10 at 250 °C its product mostly falls back, so its rate rests on the assumed further step, and would be higher if that is quicker.", "Its saddle is very loose, or another motion's.", "Its reaction energy is that of a lower form of the product, to which no way was calculated."]}}, "other_reactions": [{"equation": "Ru(tmm)(CO)₃ → Ru(tmm)(CO)₂* + CO", "r²SCAN+rVV10": {"top_eV": 1.2, "reaction_energy_with_the_by_product_in_the_gas_eV": 1.17}}]}}, "inhibitor_on_the_clean_surfaces": {"Cu(111)": {"cell": "0.88 nm², 64 atoms before the gas, 4×4 k-points and 510 eV", "whole_molecule": {"held_by": "2 bonds between its S and the face's Cu", "shortest_distances_Å": {"its S to the face's Cu": 2.3}, "bader_charge_of_the_bound_molecule_e": 0.04, "binding_energy_eV": {"r²SCAN+rVV10": -1.26, "rev-vdW-DF2": -0.95, "optB88-vdW": -0.98, "spread": "0.31 eV (25%)"}, "vibrations": "calculated", "desorption": {"log10_prefactor_per_second_at_250_C": 16.6, "log10_rate_constant_per_second": {"r²SCAN+rVV10": [2.6, 5.3, 7.1], "rev-vdW-DF2": [6.3, 8.3, 9.6], "optB88-vdW": [6.0, 8.0, 9.4], "spread": [3.7, 3.0, 2.5]}}}, "fastest_reaction_by_r²SCAN+rVV10_at_250_C": {"equation": "Et₂S → C₄H₉S* + H*, by C–H scission", "doubts": ["Some of these results are doubtful; see the notes after them."], "sort": "scission of one of its C–H bonds", "lengths_at_its_top_Å": {"C–H, parting": 1.67}, "bader_charge_of_the_gas's_atoms_at_its_end_e": -0.59, "barrier_eV": {"r²SCAN+rVV10": 1.38, "rev-vdW-DF2": 1.44, "optB88-vdW": 1.53, "spread": "0.15 eV (11%)"}, "top_eV": {"r²SCAN+rVV10": 0.12, "rev-vdW-DF2": 0.48, "optB88-vdW": 0.55, "spread": "0.43 eV (358%)"}, "reaction_energy_eV": {"r²SCAN+rVV10": -0.7, "rev-vdW-DF2": -0.23, "optB88-vdW": -0.19, "spread": "0.51 eV (73%)"}, "vibrations": "calculated", "log10_prefactor_per_second_at_250_C": 12.8, "notes_on_the_results": {"doubts": ["By r²SCAN+rVV10 at 250 °C its H could return within a second, so its rate holds only if that H is carried off.", "Its reaction energy is that of a lower form of the product, to which no way was calculated."]}}, "log10_rate_of_the_fastest_reaction_per_site_per_second": {"r²SCAN+rVV10": [-1.6, 0.9, 1.3], "rev-vdW-DF2": [-3.2, -2.3, -1.7], "optB88-vdW": [-3.7, -3.0, -2.2], "spread": [2.1, 3.9, 3.5]}, "other_reactions": [{"equation": "Et₂S → C₂H₅S* + C₂H₅*", "doubts": ["Some of these results are doubtful; see the notes after them."], "r²SCAN+rVV10": {"top_eV": 0.16, "reaction_energy_eV": -1.25}, "notes_on_the_results": {"doubts": ["Its reaction energy is that of a lower form of the product, to which no way was calculated."]}}]}, "SiOCH": {"cell": "1.45 nm², 109 atoms before the gas, 1×1 k-points and 540 eV", "whole_molecule": {"held_by": "1 hydrogen bond between its S and the face's H", "shortest_distances_Å": {"its S to the face's H": 2.2}, "bader_charge_of_the_bound_molecule_e": 0.06, "binding_energy_eV": {"r²SCAN+rVV10": -0.73, "rev-vdW-DF2": -0.71, "optB88-vdW": -0.94, "HSE06-D3(BJ)": -0.81, "ωB97M-V": -0.75, "spread": "0.23 eV (32%)"}, "vibrations": "calculated", "desorption": {"log10_prefactor_per_second_at_250_C": 16.5, "log10_rate_constant_per_second": {"r²SCAN+rVV10": [9.1, 10.5, 11.5], "rev-vdW-DF2": [9.4, 10.7, 11.6], "optB88-vdW": [6.6, 8.5, 9.8], "HSE06-D3(BJ)": [8.2, 9.8, 10.9], "ωB97M-V": [8.9, 10.4, 11.3], "spread": [2.8, 2.2, 1.8]}}}, "reactions": "None was found, of the sorts that are searched."}}, "inhibitor_layers": {"Cu(111)": {"form": "a layer of C₄H₉S from Et₂S, held by S–Cu and C–Cu bonds (Et₂S → C₄H₉S* + ½ H₂)", "molecules_in_the_cell": 4, "molecules_per_nm2": 2.7, "height_Å": 4.4, "bonds_to_the_face": {"C–Cu": {"for_each_molecule": 1.0, "mean_Å": 2.01}, "S–Cu": {"for_each_molecule": 1.5, "mean_Å": 2.37}}, "share_of_the_face_hidden_from_above": 0.89, "widest_opening_from_above_Å": 1.5, "widest_opening_with_one_missing_Å": 5.0, "energy_of_adding_the_first_eV": {"r²SCAN+rVV10": -0.41, "rev-vdW-DF2": -0.05, "optB88-vdW": -0.04, "spread": "0.37 eV (90%)"}, "loss_by_heat": {"equation": "C₄H₉S* → C₄H₈S + H*", "doubts": ["Some of these results are doubtful; see the notes after them."], "top_eV": {"r²SCAN+rVV10": 1.18, "rev-vdW-DF2": 1.18, "optB88-vdW": 1.29, "spread": "0.11 eV (9%)"}, "reaction_energy_with_the_by_product_in_the_gas_eV": {"r²SCAN+rVV10": 1.43, "rev-vdW-DF2": 1.22, "optB88-vdW": 1.38, "spread": "0.21 eV (15%)"}, "vibrations": "calculated", "log10_rate_per_molecule_per_second": {"r²SCAN+rVV10": [1.0, 3.3, 5.0], "rev-vdW-DF2": [0.9, 3.3, 4.9], "optB88-vdW": [-0.4, 2.2, 4.0], "spread": [1.4, 1.1, 1.0]}, "notes_on_the_results": {"doubts": ["Its molecules also rest on the face by a fully bonded N, O or S. Scissions at that atom weren't searched, so the layer may go far sooner than this."]}}, "loss_by_H₂": {"equation": "C₄H₉S* + H₂ → Et₂S + H*", "top_eV": {"r²SCAN+rVV10": 0.47, "rev-vdW-DF2": 0.64, "optB88-vdW": 0.75, "spread": "0.28 eV (60%)"}, "reaction_energy_with_the_by_product_in_the_gas_eV": {"r²SCAN+rVV10": -0.13, "rev-vdW-DF2": -0.16, "optB88-vdW": 0.03, "spread": "0.19 eV (146%)"}, "vibrations": "calculated", "log10_rate_per_molecule_per_second": {"r²SCAN+rVV10": [-0.9, 0.1, 0.7], "rev-vdW-DF2": [-2.9, -1.6, -0.7], "optB88-vdW": [-4.2, -2.6, -1.5], "spread": [3.3, 2.7, 2.2]}, "notes_on_the_results": {"doubts": ["This is of H₂'s binding. No bound state of the whole molecule was found."]}}, "notes_on_the_results": {"doubts": ["At 200 °C, with the inhibitor at 100 Pa and what it gives off at 0.1 Pa, this layer's free energy is about 0.7 eV a cell above that of the clean face, by r²SCAN+rVV10 and a lone molecule's thermal terms. So it would fill only with more of the inhibitor, or less of that gas."]}}, "SiOCH": {"no_layer": "No layer was built, since by r²SCAN+rVV10 the whole molecule leaves within a second even at 100 °C, and no reaction that was found would leave a lasting product within an hour at 1 kPa and up to 400 °C."}}, "precursor_on_a_full_layer": {"Cu(111)": {"note": "These take the layer as given, though r²SCAN+rVV10 doesn't show it to stay at 150 or 250 or 350 °C.", "cell": "1.48 nm², with 164 atoms in the slab and its layer, 2×2 k-points and a cutoff of 540 eV", "not_searched": ["The clean face's reaction Ru(tmm)(CO)₃ → C₇H₅O₃Ru* + H*, by C–H scission wasn't searched here.", "The products of scission of its Ru–tmm bond didn't keep their bonds as DFT relaxed them."], "whole_molecule": {"held_by": "no bond or hydrogen bond, going by distances", "shortest_distances_Å": {"its Ru to an inhibitor's H": 3.31}, "height_of_its_Ru_above_the_undisturbed_layer's_highest_heavy_atom_Å": 3.4, "bader_charge_of_the_bound_molecule_e": -0.02, "binding_energy_eV": {"r²SCAN+rVV10": -0.4, "rev-vdW-DF2": -0.32, "optB88-vdW": -0.5, "spread": "0.18 eV (45%)"}, "vibrations": "estimated", "desorption": {"log10_rate_constant_per_second": {"r²SCAN+rVV10": ["at once", "at once", "at once"], "rev-vdW-DF2": ["at once", "at once", "at once"], "optB88-vdW": [12.9, "at once", "at once"]}}}, "log10_rate_of_the_fastest_reaction_per_site_per_second": {"r²SCAN+rVV10": [-12.7, -10.7], "rev-vdW-DF2": [-17.1, -14.0, -11.8], "optB88-vdW": [-13.7, -11.3, -9.5]}, "other_reactions": [{"equation": "Ru(tmm)(CO)₃ → Ru(tmm)(CO)₂* + CO*", "doubts": ["Some of these results are doubtful; see the notes after them."], "r²SCAN+rVV10": {"top_eV": 0.47, "reaction_energy_eV": 0.17}, "notes_on_the_results": {"doubts": ["At 250 °C its product mostly falls back.", "The search moved inhibitors by up to 2.7 Å across the face, and the energies include that. No barrier to those moves was calculated, so the layer may block more than this shows."]}}]}}, "precursor_on_a_layer_with_one_molecule_missing": {"Cu(111)": {"note": "These take the layer as given, though r²SCAN+rVV10 doesn't show it to stay at 150 or 250 or 350 °C.", "cell": "1.48 nm², with 150 atoms in the slab and its layer, 2×2 k-points and a cutoff of 540 eV", "doubts": ["Some of these results are doubtful; see the notes after them."], "not_searched": ["No further reaction was searched, since in the learned potential the precursor reacts freely with the face itself."], "whole_molecule": {"held_by": "bonding of its C to the face's Cu and bonding of its Ru to the face's Cu", "shortest_distances_Å": {"its C to the face's Cu": 2.06}, "height_of_its_Ru_above_the_undisturbed_layer's_highest_heavy_atom_Å": -1.2, "bader_charge_of_the_bound_molecule_e": -0.81, "binding_energy_eV": {"r²SCAN+rVV10": -0.88, "rev-vdW-DF2": -0.22, "optB88-vdW": -0.27, "spread": "0.66 eV (75%)"}, "vibrations": "estimated", "desorption": {"log10_prefactor_per_second_at_250_C": 18.6, "log10_rate_constant_per_second": {"r²SCAN+rVV10": [9.0, 10.9, 12.1], "rev-vdW-DF2": ["at once", "at once", "at once"], "optB88-vdW": ["at once", "at once", "at once"]}}}, "fastest_reaction_by_r²SCAN+rVV10_at_250_C": {"equation": "Ru(tmm)(CO)₃ → Ru(tmm)(CO)₂* + CO*", "doubts": ["Some of these results are doubtful; see the notes after them."], "sort": "scission of its Ru–CO bond", "lengths_at_its_top_Å": {"Ru–C, parting": 2.6}, "barrier_eV": {"r²SCAN+rVV10": 0.32, "rev-vdW-DF2": 0.4, "optB88-vdW": 0.43, "spread": "0.11 eV (34%)"}, "top_eV": {"r²SCAN+rVV10": -0.56, "rev-vdW-DF2": 0.18, "optB88-vdW": 0.16, "spread": "0.74 eV (132%)"}, "reaction_energy_eV": {"r²SCAN+rVV10": -1.1, "rev-vdW-DF2": -0.52, "optB88-vdW": -0.64, "spread": "0.58 eV (53%)"}, "vibrations": "estimated", "log10_prefactor_per_second_at_250_C": 12.5, "notes_on_the_results": {"doubts": ["By r²SCAN+rVV10 at 250 °C its product mostly falls back, so its rate rests on the assumed further step, and would be higher if that is quicker, as when its parts move apart on the metal or one of them desorbs.", "The search moved inhibitors by up to 2.9 Å across the face, and the energies include that. No barrier to those moves was calculated, so the layer may block more than this shows."]}}, "notes_on_the_results": {"doubts": ["The search moved inhibitors by up to 2.2 Å across the face, and the energies include that. No barrier to those moves was calculated, so the layer may block more than this shows."]}}}, "comparison": {"about": "These are calculated steps on ideal slabs, and no forecast of whether or where a film grows, even where the methods agree. A rule that we built on such steps called 22 of 50 published cases of selective deposition rightly (44%), where always saying “no selectivity” gets 25. What follows comes from the same states as the rates above. The precursor's uptake is how often an empty site gains it for at least a second. Where the bound molecule stays that long, every collision is assumed to count, less any that a calculated saddle before that state turns back. Otherwise it's the collisions times the chance of its likeliest reaction that leaves its central atom there. It has a range where a product can fall back or carry that atom off, or where the whole molecule, if it ignored its neighbours, would fill most sites but leaves within a second, as the further step that uses that state up takes a second or no time. Where r²SCAN+rVV10 has a by-product leave within that second, its calculated exit is the further step, and gives no range. By our own criterion the inhibitor stays where a lone molecule takes the layer's form within 100 s at 100 Pa, and then can't return to the gas within a second. A form that loses an H to a metal, or an acidic one to a bare metallic nitride's N or a metal's adsorbed O (whose hop to the metal is assumed), stays instead unless it's over 0.2 eV uphill in free energy, with that H adsorbed or gone as H₂ at 0.1 Pa, and always where we lack the H's energy. The layer is then taken to be complete, unless heat removes one of its molecules, or takes one over the top of a scission on a metal (other than a β hydrogen's), within a second, which may only thin it, and the precursor then has no rate. Nor has it where a form that wouldn't last crosses such a top, or loses one of two fragments other than H, sooner than it returns to the gas. Otherwise, where no form stays the surface is taken to be clean, though a few molecules may still break there, and where only another form does, whose layer wasn't calculated, the precursor has no rate. A layer is full by our own cut-off on what a further molecule gains, and a missing molecule's site is as it was before the inhibitor came. Further bonds, cross-links and reactions of a molecule's leftover ligands are left out, and only a few sorts of loss were searched. A form that has given off a by-product is assumed not to return, though on a hydroxylated oxide it might, by taking a neighbouring OH's proton.", "the_inhibitor's_fate": {"Cu(111)": {"note": "These leave out a possible way of decomposing, which wasn't searched.", "r²SCAN+rVV10": ["doesn't stay", "thins or decomposes", "doesn't stay"], "rev-vdW-DF2": ["doesn't stay", "doesn't stay", "doesn't stay"], "optB88-vdW": ["doesn't stay", "doesn't stay", "doesn't stay"]}, "SiOCH": {"r²SCAN+rVV10": ["doesn't stay", "doesn't stay", "doesn't stay"], "rev-vdW-DF2": ["doesn't stay", "doesn't stay", "doesn't stay"], "optB88-vdW": ["doesn't stay", "doesn't stay", "doesn't stay"], "HSE06-D3(BJ)": ["doesn't stay", "doesn't stay", "doesn't stay"], "ωB97M-V": ["doesn't stay", "doesn't stay", "doesn't stay"]}}, "log10_of_the_precursor's_uptake_on_Cu(111)_over_that_on_SiOCH": {"without the inhibitor": {"r²SCAN+rVV10": [10.9, "8.8 to 10.2", "5.8 to 11.0"], "rev-vdW-DF2": [6.0, "2.7 to 7.3", "0.8 to 8.3"], "optB88-vdW": ["3.1 to 5.0", "0.7 to 5.3", "-1.4 to 6.6"], "spread": [7.8, 8.1, 7.2]}}, "at_250_C": {"the inhibitor": "By r²SCAN+rVV10, on Cu(111) the inhibitor thins or decomposes, and on SiOCH it doesn't stay. On Cu(111) the layer's form lasts only if the H that it loses is carried off. On Cu(111) heat removes a better-held molecule of the layer in about 10^-3 s (C₄H₉S* → C₄H₈S + H*, +1.4 eV). What that leaves can differ from the calculated gap. On Cu(111) H₂ removes a better-held molecule of the layer in about 10^0 s (C₄H₉S* + H₂ → Et₂S + H*, -0.1 eV). What that leaves can differ from the calculated gap. By rev-vdW-DF2 and optB88-vdW, on Cu(111) it doesn't stay.", "without the inhibitor": "By r²SCAN+rVV10, on Cu(111) the precursor is taken up by reacting (Ru(tmm)(CO)₃ → Ru(tmm)(CO)₂* + CO*), at very roughly 10^3 s⁻¹, or at about 10^4 s⁻¹ if the product of another path (Ru(tmm)(CO)₃ → Ru(CO)₃* + tmm*), which can fall back, is used up at once. On Cu(111) the top is approximate, so the rate is rough. On SiOCH the precursor is taken up by reacting (O–H* + Ru(tmm)(CO)₃ → O–Ru(CO)₃(tmm·H)*), at about 10^-6 s⁻¹. On SiOCH that reaction may have an easier way than the one that is given, so the rate may be too low. Its calculated uptake is at least tenfold faster on Cu(111) by r²SCAN+rVV10 and rev-vdW-DF2, but left undecided between the two by optB88-vdW."}}, "run_times": {"about": "Measured hours of all the calculations that this pair draws on, most of which other records share. A card is a GPU.", "programs": ["dft", "dft", "PET-MAD-S 1.6.0", "dft-python", "simple-dftd3 1.7"], "r²SCAN+rVV10": {"core_hours": 1718.7, "card_hours": 0.31}, "rev-vdW-DF2": {"core_hours": 195.65}, "optB88-vdW": {"core_hours": 237.8}, "HSE06-D3(BJ)": {"core_hours": 1.96, "card_hours": 0.05}, "ωB97M-V": {"core_hours": 4.61, "card_hours": 0.11}, "searches, and other runs": {"core_hours": 706.0, "card_hours": 0.15}}}